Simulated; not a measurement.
{"material": "amorphous Sc₂O₃", "defect": "Si in place of Sc", "method": "These results are calculated by density functional theory, in the hybrid HSE06 unless a key names another functional. The film is modelled by 6 periodic cells, with no surface, which were chosen from 11 for a low energy and a wide gap. First the learned potential PET-MAD-S 1.6 quenched them from the melt at about 300 K/ps, with springs to keep hot anions from pairing. r²SCAN then aged each by keeping whichever of over 100 local disturbances lowered it, and r²SCAN+rVV10 relaxed it to zero stress. Plain r²SCAN then relaxed its atoms once more. Each site is a random Sc atom of a cell. The film only relaxes about the defect, and isn't melted or annealed with it, so an impurity that was there during growth may be bonded otherwise. Our plane-wave PAW DFT code relaxed each charge at fixed volume and spin, first in r²SCAN (500 eV) from distorted starts and from the neighbouring charges' structures, and then in HSE06 (450 eV) from the best of those, at Γ. Spin–orbit coupling and zero-point motion are left out. Charged cells have Kumagai and Oba's correction, and vertical levels that of Gake et al., both in our own code, with the film's dielectric constants from perturbation theory in r²SCAN, at Γ in one to three of its cells.", "known_error": "In our tests, mostly on vacancies, H and main-group guests in oxides and nitrides, a site's thermodynamic level in HSE06 moved by 0.05 eV in VASP at the same structures (root mean square), by 0.2 in a cell four times as large, and by 0.2 with 60% more starts, which moved a mean of six sites by 0.1. Most hardly moved, and a few by 1 eV or more. Those starts moved HSE06's vertical levels by 0.4 eV, and formation energies in both HSE06 and r²SCAN by 0.2, apart from two sites in Si₃N₄. Where we compared them, HSE06's gaps of such cells lay from about 1.5 eV under measured ones (SiO₂ and AlN) to about 1 over (Nb₂O₅), so whether a level near an edge is in a real film's gap isn't settled.", "check_against_measurements": "In HSE06, eleven vertical levels in amorphous oxides were 0.9 eV from measured absorption, photoemission and detrapping energies (root mean square), which misses our bar of 0.6, though an absorption also has the attraction that these leave out. The error in a change was 1.2 eV, against 2.1 for predicting none. HSE06's thermodynamic levels in two silicate glasses failed against redox potentials in melts: under 80% of pairs were in order, and changes were worse than predicting none. A melt compensates each charge and these cells don't, and the errors follow the defect's charge, by about 1 eV for each unit.", "definitions": "A level is the Fermi level at which two relaxed charges are equal in energy, whatever barrier lies between them. A vertical level keeps the atoms of its first charge, and has no attraction between electron and hole. Each method's edges are its own highest filled and lowest empty levels of the same cell with nothing added. They can be tail states, and they and the film's own traps can lie on the miscoordinated atoms that a fast quench leaves. U is the level at which a charge gains an electron less that at which it loses one. It is given only at sites where every carrier is on or beside the defect, and the spin on the Si changes in both steps with no bond between anions made or broken, so its mean needn't be the difference of the mean levels. A carrier counts as spread if under about half of it lies in a sphere of 15 atoms' volume. So small a cell can't hold a shallow, hydrogen-like state. A state with no unpaired electron is spin-restricted. Each method has its own state of each charge, which is the lowest that it found, except that one with a spread carrier has to be 0.7 eV lower to count, and one with a carrier trapped elsewhere 0.5 eV. Charges that weren't tried can be lower, as the film itself can trap further carriers. A bond is any contact within 0.45 Å of the covalent radii's sum that no third atom bridges at over 80°. Formation energies have the Fermi level at the method's own valence edge, and exchange atoms with Si and hcp Sc. They leave out what the glass itself gained, where undoing the defect shows a gain. If the Si held all the change, its formal valence would be the charge plus 3.", "charges_tried": ["+1", "0", "−1"], "sites": 6, "levels": [{"charges": "+1/0", "above_valence_edge_in_hse06_ev": {"mean": 4.9, "standard_deviation": 0.2, "sites": 6}, "below_conduction_edge_in_hse06_ev": {"mean": 0.59, "standard_deviation": 0.14, "sites": 6}, "above_valence_edge_by_site_in_hse06_ev": [4.85, 5.22, 4.6, 4.99, 4.88, 4.83], "above_valence_edge_where_all_carriers_are_on_or_beside_the_defect_in_hse06_ev": {"mean": 5.22, "sites": 1}, "above_valence_edge_in_r2scan_ev": {"mean": 4.0, "standard_deviation": 0.22, "sites": 6}, "notes_on_hse06": ["At 5 of the 6 sites a carrier lies mainly on the film's atoms beyond the defect's first neighbours at charge 0, in a trap that the film has anyway or that the defect made."]}, {"charges": "0/−1", "above_valence_edge_in_hse06_ev": {"mean": 4.6, "standard_deviation": 0.5, "sites": 6}, "below_conduction_edge_in_hse06_ev": {"mean": 0.88, "standard_deviation": 0.6, "sites": 6}, "above_valence_edge_by_site_in_hse06_ev": [4.81, 3.84, 5.37, 4.5, 4.43, 4.68], "above_valence_edge_where_all_carriers_are_on_or_beside_the_defect_in_hse06_ev": {"mean": 3.84, "sites": 1}, "above_valence_edge_in_r2scan_ev": {"mean": 3.79, "standard_deviation": 0.36, "sites": 6}, "notes_on_hse06": ["At 5 of the 6 sites a carrier lies mainly on the film's atoms beyond the defect's first neighbours at charge 0, in a trap that the film has anyway or that the defect made.", "At 1 of the 6 sites it lies above the conduction edge, so charge −1 is at best metastable."]}, {"charges": "+1/−1", "above_valence_edge_in_hse06_ev": {"mean": 4.75, "standard_deviation": 0.16, "sites": 6}, "below_conduction_edge_in_hse06_ev": {"mean": 0.73, "standard_deviation": 0.26, "sites": 6}, "above_valence_edge_by_site_in_hse06_ev": [4.83, 4.53, 4.99, 4.74, 4.66, 4.75], "above_valence_edge_in_r2scan_ev": {"mean": 3.89, "standard_deviation": 0.1, "sites": 6}}], "vertical_levels": [{"from_charge": "0", "to_charge": "+1", "above_valence_edge_in_hse06_ev": {"mean": 1.96, "sites": 1}, "below_conduction_edge_in_hse06_ev": {"mean": 3.7, "sites": 1}, "above_valence_edge_by_site_in_hse06_ev": [null, 1.96, null, null, null, null], "notes_on_hse06": ["At 5 of the 6 sites there is no value, as a carrier lay away from the defect, the orbital nearest the gap wasn't the defect's, the changed state wasn't found on it, or a calculation failed. The mean leaves such sites out."]}, {"from_charge": "0", "to_charge": "−1", "above_valence_edge_in_hse06_ev": {"mean": 5.29, "sites": 1}, "below_conduction_edge_in_hse06_ev": {"mean": 0.38, "sites": 1}, "above_valence_edge_by_site_in_hse06_ev": [null, 5.29, null, null, null, null], "notes_on_hse06": ["At 5 of the 6 sites there is no value, as a carrier lay away from the defect, the orbital nearest the gap wasn't the defect's, the changed state wasn't found on it, or a calculation failed. The mean leaves such sites out."]}, {"from_charge": "−1", "to_charge": "0", "above_valence_edge_in_hse06_ev": {"mean": 2.1, "standard_deviation": 0.43, "sites": 6}, "below_conduction_edge_in_hse06_ev": {"mean": 3.39, "standard_deviation": 0.46, "sites": 6}, "above_valence_edge_by_site_in_hse06_ev": [2.27, 2.17, 2.69, 2.23, 1.78, 1.46]}], "u_by_charge_in_hse06_ev": {"0": {"mean": -1.38, "sites": 1}}, "states_in_hse06": [{"charge": "+1", "sites_where_it_is_the_lowest_of_the_charges_tried_somewhere_in_the_gap": 6, "sites_by_unpaired_electrons": {"0": 6}, "bonds_of_the_added_Si": {"O": {"mean_number": 4.2, "mean_length_angstrom": 1.67}}, "formation_energy_in_r2scan_ev": {"mean": -0.04, "standard_deviation": 0.31, "sites": 6}}, {"charge": "0", "sites_by_where_its_carriers_lie": {"some trapped elsewhere in the film": 5, "on or beside the defect": 1}, "sites_where_it_is_the_lowest_of_the_charges_tried_somewhere_in_the_gap": 1, "sites_by_unpaired_electrons": {"1": 6}, "sites_by_element_with_most_spin": {"Sc": 5, "Si": 1}, "the_guests_spin_and_bonds_are_of": "the 1 of these sites with no carrier elsewhere", "spin_on_the_added_Si_where_the_state_has_unpaired_electrons": {"mean": 0.54, "sites": 1}, "bonds_of_the_added_Si": {"O": {"mean_number": 3.0, "mean_length_angstrom": 1.66}}, "formation_energy_in_r2scan_ev": {"mean": 3.96, "standard_deviation": 0.37, "sites": 6}}, {"charge": "−1", "sites_by_where_its_carriers_lie": {"on or beside the defect": 6}, "sites_where_it_is_the_lowest_of_the_charges_tried_somewhere_in_the_gap": 5, "sites_by_unpaired_electrons": {"0": 6}, "bonds_of_the_added_Si": {"O": {"mean_number": 3.0, "mean_length_angstrom": 1.71}, "Sc": {"mean_number": 1.3, "mean_length_angstrom": 2.96}}, "formation_energy_in_r2scan_ev": {"mean": 7.74, "standard_deviation": 0.29, "sites": 6}}], "film": {"cells": 6, "atoms_in_a_cell": {"O": 63, "Sc": 42}, "atoms_of_all_its_cells_by_number_of_bonds_in_r2scan": {"O": {"3": 54, "4": 289, "5": 35}, "Sc": {"5": 50, "6": 171, "7": 31}}, "density_in_r2scan_rvv10_g_per_cm3": 3.82, "static_dielectric_constant_in_r2scan": 20.23, "electronic_dielectric_constant_in_r2scan": 4.37, "gap_in_hse06_ev": 5.48, "gap_in_r2scan_ev": 4.2, "cells_found_to_trap_one_hole_stably_with_nothing_added_in_hse06": "6 of 6", "level_of_that_hole_above_valence_edge_in_hse06_ev": {"mean": 0.9, "standard_deviation": 0.07, "sites": 6}, "cells_found_to_trap_one_electron_stably_with_nothing_added_in_hse06": "6 of 6", "level_of_that_electron_above_valence_edge_in_hse06_ev": {"mean": 4.99, "standard_deviation": 0.14, "sites": 6}}, "run_times": ["a batch of r²SCAN relaxations in our DFT code, 88 runs (105 atoms): 13 to 603 s each on 16 vCPUs (AMD EPYC).", "a batch of HSE06 relaxations in our DFT code, 31 runs (105 atoms): 35 to 481 s each on 16 vCPUs (AMD EPYC).", "a batch of HSE06 single points in our DFT code, 6 runs (105 atoms): 71 to 149 s each on 16 vCPUs (AMD EPYC)."]}